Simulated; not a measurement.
{"film": "amorphous GeS₂", "gas": "HF", "method": "Plane-wave PAW DFT in VASP 6.6.1, at Γ, in fixed periodic cells with one neutral molecule or atom of the gas. The learned potential PET-MAD-S 1.6, with D3, proposed the sites and paths, and chose the optimiser's steps. Any structure here was then relaxed on r²SCAN+rVV10's own forces, with a cutoff of 400 eV and VASP's standard PAW datasets for most non-metals. Those settings also gave the vibrations, and leave multiple bonds such as N₂'s about 1% too long. Energies are single points at those structures, with more accurate datasets and a cutoff of 600 eV, in r²SCAN+rVV10, rev-vdW-DF2, PBE0-D3(BJ) and r²SCAN. The last lacks long-range dispersion, and any of them may prefer another site or path than the first's. Spin is assumed to be absent. Energies have no zero-point or thermal term, unless they say so.", "cells": "The film is modelled by 6 periodic cells, with no surface, which were chosen from 10 for a low energy and a wide gap. First a learned NEP potential quenched them from the melt at a median of about 0.5 K/ps under 0.3 GPa, and the learned PET-MAD-S 1.6 annealed those. r²SCAN, in an earlier build of our DFT code, then aged each by keeping whichever of over 100 local disturbances lowered it, and r²SCAN+rVV10 relaxed it to zero stress. This case tried 5 of them, with their atoms relaxed again in VASP.", "check_against_measurements": "This case has no verdict of its own. r²SCAN+rVV10's medians, with zero-point energy, were compared with measurements by marks that were set beforehand. For He, Ne, H₂, O₂, Ar and N₂ in plain, melt-quenched amorphous SiO₂ they're 0.07 eV from silica glass's heats of solution on average, and five bind too strongly. That passes the mark of 0.1 eV, but is 64% of their mean size, so it shows little more than that they're small. SiO₂ of ordinary density that was built by bond switching does the same.", "known_errors": "These are in r²SCAN+rVV10, with percentages of the values' mean size. A case's cells scatter by 0.12 eV (33%) on average, as a standard deviation, so a median of five is itself rough. In cells of 22 films, nearly all of light elements, eight k-points, relaxing at the final settings, or single points in a second code (our DFT code) each moved the value by at most 0.006 eV (under 2%) on average, as did eight copies of the cell with one molecule, in the learned potential. A harder search from another seed found a site more than 0.05 eV lower in 1 of 30 cells, by 0.38 eV (57% of that one).", "film_alone": {"atoms_in_a_cell": {"Ge": 34, "S": 68}, "density_g_per_cm3": 2.72, "median_gap_at_Γ_eV": {"r²SCAN+rVV10": 1.5, "rev-vdW-DF2": 1.31, "PBE0-D3(BJ)": 2.79, "r²SCAN": 1.51}}, "definitions": "A cell's energy of solution is that of moving one molecule or atom from the vacuum to the lowest site found in that cell, and is negative where it binds. The gas has to stay whole, with no new covalent bond, though it may bind to a metal's ion, and H₂O, NH₃, HF and H₂ to any cation. The potential relaxed it from dozens of starts in each cell, and r²SCAN+rVV10 from the lowest few of those. A real film also has rare sites that cells so small lack, which could hold the first of a gas more tightly. The gas's vibrations are harmonic, with the film held. One whose force constant is negative or under 0.05 eV/Å² is listed as soft, and is raised to that wherever it's used. The film's strain energy is that of its atoms as they stand, with the gas taken away, minus the relaxed film's. Two of the film's atoms count as bonded up to 0.33 Å beyond their covalent radii's sum, but not a metal to a metal, Si or Ge, nor two cations that only share an edge. A bond is listed as broken or made only if their distance also changes by more than 0.5 Å.", "cells_with_a_value": 5, "free_gas_in_r²SCAN+rVV10": {"bonds_Å": [0.929], "wavenumbers_per_cm": [4100]}, "median_energy_of_solution_eV": {"r²SCAN+rVV10": -0.49, "rev-vdW-DF2": -0.43, "PBE0-D3(BJ)": -0.41, "r²SCAN": -0.36}, "methods_with_dispersion_agree": {"on_the_sign": true, "spread_eV": 0.08, "as_a_percent_of_r²SCAN+rVV10's": 16}, "r²SCAN+rVV10's_median_with_the_gas's_zero-point_energy_eV": -0.44, "by_cell": {"cell 1": {"energy_above_the_free_gas_eV": {"r²SCAN+rVV10": -0.48, "rev-vdW-DF2": -0.44, "PBE0-D3(BJ)": -0.42, "r²SCAN": -0.36}, "r²SCAN+rVV10": {"zero-point_energy_above_the_free_gas's_eV": 0.05, "gas's_wavenumbers_per_cm": [50, 80, 130, 480, 600, 3540], "gas's_bonds_Å": [0.952], "nearest_contacts_Å": "H···S 2.21, H···S 3.13, H···S 3.14, F···Ge 3.15, H···Ge 3.16, H···S 3.18", "gas's_Bader_charge": -0.07, "from_its_centre_to_the_untouched_film's_nearest_atom_Å": 3.19, "film's_largest_move_Å": "S 0.09", "film's_strain_energy_eV": 0.02, "film's_bonds_changed": "none", "gas's_atoms_from_its_centre_Å": "F 0.00 0.02 -0.04; H -0.03 -0.46 0.78", "film's_atoms_within_4_Å_of_that_centre": "S 0.25 -1.77 2.53; Ge -1.02 2.86 -0.95; S -1.93 -2.70 -0.34; S 1.04 1.66 2.82; S -2.65 2.46 0.74; S 2.61 2.61 -0.34; S 0.66 -2.16 -2.97; S 3.48 -1.17 0.71; Ge 2.12 -2.62 1.63; Ge -0.14 -3.49 -1.37; S -2.40 -0.14 2.88"}}, "cell 2": {"energy_above_the_free_gas_eV": {"r²SCAN+rVV10": -0.5, "rev-vdW-DF2": -0.43, "PBE0-D3(BJ)": -0.4, "r²SCAN": -0.37}, "r²SCAN+rVV10": {"zero-point_energy_above_the_free_gas's_eV": 0.05, "gas's_wavenumbers_per_cm": [80, 100, 150, 480, 590, 3490], "gas's_bonds_Å": [0.954], "nearest_contacts_Å": "H···S 2.14, F···S 3.04, H···S 3.11, F···S 3.15, F···Ge 3.19, H···Ge 3.24", "gas's_Bader_charge": -0.06, "from_its_centre_to_the_untouched_film's_nearest_atom_Å": 3.04, "film's_largest_move_Å": "Ge 0.07", "film's_strain_energy_eV": 0.03, "film's_bonds_changed": "none", "gas's_atoms_from_its_centre_Å": "F 0.02 0.02 0.04; H -0.35 -0.38 -0.74", "film's_atoms_within_4_Å_of_that_centre": "S -1.29 -1.02 -2.56; S 2.38 0.31 1.93; S 2.44 0.60 -1.89; Ge 3.17 -0.45 -0.05; S -1.53 -2.59 1.11; S 2.17 -2.44 -0.35; S -3.59 0.32 0.00; S -1.26 3.47 -0.58; Ge -3.27 -0.22 -2.14"}}, "cell 3": {"energy_above_the_free_gas_eV": {"r²SCAN+rVV10": -0.49, "rev-vdW-DF2": -0.43, "PBE0-D3(BJ)": -0.41, "r²SCAN": -0.36}, "r²SCAN+rVV10": {"zero-point_energy_above_the_free_gas's_eV": 0.05, "gas's_wavenumbers_per_cm": [70, 80, 190, 590, 650, 3380], "gas's_bonds_Å": [0.959], "nearest_contacts_Å": "H···S 2.09, F···Ge 3.02, H···Ge 3.07, F···S 3.10, F···S 3.19, H···Ge 3.22", "gas's_Bader_charge": -0.09, "from_its_centre_to_the_untouched_film's_nearest_atom_Å": 2.86, "film's_largest_move_Å": "S 0.19", "film's_strain_energy_eV": 0.04, "film's_bonds_changed": "none", "gas's_atoms_from_its_centre_Å": "F 0.01 0.00 0.05; H -0.19 -0.05 -0.89", "film's_atoms_within_4_Å_of_that_centre": "S -0.66 -0.49 -2.88; Ge 1.53 1.90 1.83; S -0.29 2.92 1.04; S 1.41 -0.06 2.91; S 3.13 1.35 0.38; S 0.29 -3.50 -0.79; Ge 3.21 -0.44 1.68; Ge -1.07 -2.63 -2.30; Ge -2.92 -0.33 -2.57"}}, "cell 4": {"energy_above_the_free_gas_eV": {"r²SCAN+rVV10": -0.68, "rev-vdW-DF2": -0.58, "PBE0-D3(BJ)": -0.6, "r²SCAN": -0.55}, "r²SCAN+rVV10": {"zero-point_energy_above_the_free_gas's_eV": 0.04, "gas's_wavenumbers_per_cm": [90, 140, 230, 760, 880, 2720], "gas's_bonds_Å": [0.993], "nearest_contacts_Å": "H···S 1.92, H···Ge 2.79, F···S 2.83, F···S 2.89, F···Ge 3.09, H···S 3.12", "gas's_Bader_charge": -0.11, "from_its_centre_to_the_untouched_film's_nearest_atom_Å": 2.52, "film's_largest_move_Å": "S 0.36", "film's_strain_energy_eV": 0.08, "film's_bonds_changed": "none", "gas's_atoms_from_its_centre_Å": "F -0.02 -0.03 -0.03; H 0.41 0.54 0.66", "film's_atoms_within_4_Å_of_that_centre": "S 1.69 0.42 -2.25; S 1.25 1.54 2.06; S -0.53 -1.83 2.17; Ge 2.49 -1.40 -1.20; Ge 1.36 -2.57 1.24; S -2.49 1.13 1.97; S 3.04 -1.12 0.95; S 1.08 -3.10 -0.91; Ge -0.62 2.36 2.50"}}, "cell 5": {"energy_above_the_free_gas_eV": {"r²SCAN+rVV10": -0.46, "rev-vdW-DF2": -0.41, "PBE0-D3(BJ)": -0.41, "r²SCAN": -0.33}, "r²SCAN+rVV10": {"zero-point_energy_above_the_free_gas's_eV": 0.05, "gas's_wavenumbers_per_cm": [30, 80, 150, 530, 610, 3480], "gas's_bonds_Å": [0.954], "nearest_contacts_Å": "H···S 2.14, H···Ge 3.05, F···S 3.20, H···S 3.31, H···Ge 3.39, F···S 3.40", "gas's_Bader_charge": -0.08, "from_its_centre_to_the_untouched_film's_nearest_atom_Å": 3.04, "film's_largest_move_Å": "Ge 0.06", "film's_strain_energy_eV": 0.02, "film's_bonds_changed": "none", "gas's_atoms_from_its_centre_Å": "F -0.01 -0.02 0.04; H 0.13 0.43 -0.79", "film's_atoms_within_4_Å_of_that_centre": "S 0.03 1.75 -2.48; S 1.12 -2.73 1.31; S -2.57 -0.32 2.25; S 3.41 -0.51 0.18; Ge -2.07 2.40 -1.58; S 2.12 2.86 0.24; S -3.28 0.30 -1.46"}}}, "run_times": ["r²SCAN+rVV10 relaxation and vibrations of the free gas, in VASP (2 atoms): 341 s on 16 vCPUs (Intel Xeon).", "single points in r²SCAN+rVV10, then rev-vdW-DF2, then r²SCAN, then PBE0-D3(BJ), in VASP, 16 runs (2 to 104 atoms): 238 to 8,133 s each on 16 vCPUs (AMD EPYC, Intel Xeon).", "r²SCAN+rVV10 relaxation of the film alone, in VASP, 10 runs (102 atoms): 590 to 3,903 s each on 16 vCPUs (AMD EPYC, Intel Xeon).", "the search for sites and paths with the learned potential PET-MAD-S 1.6, 5 runs (104 atoms): 3,990 to 8,661 s each on 16 vCPUs (AMD EPYC, Intel Xeon).", "r²SCAN+rVV10 relaxation of the gas at a site, in VASP, 20 runs (104 atoms): 401 to 5,310 s each on 16 vCPUs (AMD EPYC, Intel Xeon).", "r²SCAN+rVV10 search for the saddle at a top, in VASP, 52 runs (104 atoms): 1,018 to 13,071 s each on 16 vCPUs (AMD EPYC, Intel Xeon).", "r²SCAN+rVV10 relaxations from both sides of the highest top, in VASP, 5 runs (104 atoms): 3,010 to 4,699 s each on 16 vCPUs (AMD EPYC, Intel Xeon).", "single points in r²SCAN+rVV10, in VASP, 10 runs (102 atoms): 483 to 1,524 s each on 16 vCPUs (AMD EPYC, Intel Xeon).", "r²SCAN+rVV10 vibrations of the gas in the held film, in VASP, 10 runs (104 atoms): 2,297 to 4,456 s each on 16 vCPUs (AMD EPYC, Intel Xeon)."]}